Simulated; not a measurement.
{"property": "core-level binding energies and their shifts (XPS)", "surface": "TiN(111), with a full layer of NH in the places of the next N", "species": "CO (carbon monoxide), adsorbed whole. Its C is bonded to 1 N of the surface. Within the slab 1 N–H bond opened and 1 N–H bond formed.", "structure_from": "r²SCAN+rVV10 in our DFT code relaxed it, after a search with a learned potential. It's the lowest structure found in which the adsorbate stays whole, and its reactions, which may lead lower, weren't searched for. In that functional it lies at -0.57 eV from the clean slab and the free adsorbate.", "series": ["Core levels after adsorption of light diatomic gases on TiN(111), with a full layer of NH in the places of the next N, changing the molecule", "Core levels after adsorption of CO on NHx-ended nitrides, changing the nitride", "Core levels after adsorption of CO on TiN(111), changing how the surface is ended"], "slab": "The slab was cut from the bulk crystal, with 7 atomic layers, of which 4 are Ti. The lowest 3 are held at the bulk's places. A held layer of O covers its back. Here its cell has 48 Ti, 48 N, 12 H, 13 O and C in all, on 0.93 nm², which makes 1.08 of the added species per nm². The full, ordered layer is an idealised ending.", "definition": "A binding energy is the energy that takes one electron out of that atom's core shell, with the other electrons relaxed and the nuclei held, as in the main line of an X-ray photoelectron spectrum (XPS). It counts from the Fermi level. For a shift from a gas, the clean face's work function is added. A shift is this line less the other, so that a positive one is a higher binding energy. Its initial-state part is the change in the depth of the shell's Kohn–Sham level without a hole, and its final-state part is the rest, which is negative where the hole is better screened. Satellites, multiplets and vibrations are left out.", "method": "Plane-wave PAW DFT in VASP 6.6.1, in r²SCAN, RPBE and PBEsol, all on that one structure, with a cutoff of 450 eV, real-space projectors, Gaussian smearing of 0.15 eV, a shifted 3×3 mesh, and the Coulomb kernel cut off across the vacuum. The PAW files are Ti_sv, N_GW, H, O and C. Each energy is the difference of two self-consistent total energies, with and without the hole (ΔSCF). The hole is spherical and has no spin, and the rest of the core is frozen. The runs have no spin. The electron goes to the Fermi level. Our own classical correction, for a charge and its mirror image with the calculated dipole, takes out the repulsion of the hole's periodic images. Charges are Bader's, from critic2, and count the hole's own. They're only a rough guide to a shift, since a hole makes its atom's basin swell, and the border between two atoms of one element moves easily. So a species' gain of Bader electrons overstates what the hole draws from the slab, most of all where its atom is bonded to the surface. A bond here is a distance within about 0.4 Å of the sum of two covalent radii.", "scale": "The calculation gives only differences, so each functional is made to match one measured line of each element, which no shift depends on: C 1s at 290.84 eV in CH4 gas (as given by Wang and Chong, 2025); O 1s at 539.9 eV in H2O gas (as given by Ozaki et al., 2016); N 1s at 405.52 eV in NH3 gas (as given by Jana and Herbert, 2023); Ti 2p3/2 at 453.8 eV from the Fermi level in titanium (as given by the X-Ray Data Booklet).", "known_errors": "Our lab check was on faces of metals, clean and with atoms or small molecules. r²SCAN missed 19 measured shifts of the substrate's own top atoms by 0.07 eV on average, or 20% of their mean size (RPBE by 0.06 eV and PBEsol by 0.06 eV), and by 0.1 at most, and had the right sign in 15 of the 15 of 0.2 eV or more. It missed 34 binding energies by 0.20 eV on average, or 0.05% (RPBE by 0.26 eV and PBEsol by 0.27 eV), and by 0.7 at most. In a change of those from one species or surface to another it missed by 0.29 eV, or 23% of the changes' mean size. That met our own marks. It had no case like this one, with such a species on this sort of substrate, so these values' errors may be larger. The scale of Ti is set in a metallic crystal, and carries over to other materials less well. On such scales r²SCAN's binding energies of gases were off from measurements by -0.1 to +0.1 eV for Sn, -1.2 to -0.3 eV for Ti, -1.1 to -0.3 eV for Cr, +0.3 to +0.4 eV for Fe and +0.2 to +0.9 eV for Co (at most 0.3%), and no other element was tested. A distance between such a line and another element's has that error too, and shifts between like compounds should be surer. On the molecules by which we chose the PAW files, r²SCAN's shifts differed on average from those of all-electron PySCF, whose whole core relaxes, by 0.05 eV for C (1%; 10 molecules; 0.03 eV in the final-state part alone), 0.03 eV for O (2%; 8 molecules; 0.05 eV in the final-state part alone), 0.04 eV for N (1%; 8 molecules; 0.02 eV in the final-state part alone) and 0.09 eV for Ti (3%; 3 molecules; 0.10 eV in the final-state part alone). In tests on Al, Cu or Ru, a line moved by 0.02 eV on average and 0.07 at most with the holes twice as far apart, at the same coverage (6 holes, in PBEsol); by 0.01 eV on average and 0.02 at most with a finer k-mesh (6 holes, in PBEsol); by 0.04 eV on average and 0.14 at most with a cutoff of 600 eV and exact projectors (6 holes, in r²SCAN). At the top of a tall species the holes' distance moved one by 0.11 eV. No thicker slab of a metal was tested. No shift of a surface species from a free molecule was checked against measurements, and such a one also has the error of the face's vacuum level. The lines are for this coverage, and include the field of the species in the other cells. In three PBEsol tests outside metals, a quarter of the coverage moved a line by 0.14 to 0.37 eV, or 14 to 27% of the species' change to the vacuum level. A line also depends on its structure: bonds 0.02 Å shorter moved one molecule's Hf 4f by 0.22 eV.", "substrate": {"about": "Its own lines are of a hole in a supercell of 128 atoms of the bulk crystal, at the slab's calculated lattice. The scales' crystals have lattices of their own, so even a pure metal's line can differ a little from the one that sets its scale.", "binding_energy_eV": {"Ti 2p3/2": {"r²SCAN": 454.73, "RPBE": 454.75, "PBEsol": 454.76}, "N 1s": {"r²SCAN": 397.22, "RPBE": 397.22, "PBEsol": 397.43}}, "clean_face's_work_function_eV": {"r²SCAN": 2.43, "RPBE": 2.39, "PBEsol": 2.54}, "work_function_with_the_species_in_r²SCAN_eV": 2.87}, "lines": [{"line": "C 1s", "atom": "C1", "which_is": "C in CO, bonded to O, and to N of the surface", "atoms_like_it_with_itself": 1, "bond_lengths_ang": {"O": [1.17], "surface N": [1.21]}, "height_over_the_clean_face's_outermost_heavy_atom_ang": 1.3, "binding_energy_eV": {"r²SCAN": 288.02, "RPBE": 287.62, "PBEsol": 287.78}, "shifts": [{"from": "free CO's C bonded to O", "eV": {"r²SCAN": -5.89, "RPBE": -6.11, "PBEsol": -6.07}, "initial-state_part_in_r²SCAN_eV": -0.13, "final-state_part_in_r²SCAN_eV": -5.76}], "in_r²SCAN": {"bader_charge_without_and_with_the_hole_e": [1.95, 0.33], "species'_gain_of_bader_electrons_with_the_hole": 1.93, "correction_for_the_hole's_images_already_included_eV": 0.0}}, {"line": "O 1s", "atom": "O2", "which_is": "O in CO, bonded to C", "atoms_like_it_with_itself": 1, "bond_lengths_ang": {"C": [1.17]}, "height_over_the_clean_face's_outermost_heavy_atom_ang": 2.5, "doubt": "With a hole in every cell the work function is under 2 eV, so the species probably draws too many electrons. In one such test, putting the holes twice as far apart cut those by 30%, and the line by 0.11 eV.", "binding_energy_eV": {"r²SCAN": 533.83, "RPBE": 533.6, "PBEsol": 533.65}, "shifts": [{"from": "free CO's O bonded to C", "eV": {"r²SCAN": -6.39, "RPBE": -6.57, "PBEsol": -6.55}, "initial-state_part_in_r²SCAN_eV": -2.08, "final-state_part_in_r²SCAN_eV": -4.31}], "in_r²SCAN": {"bader_charge_without_and_with_the_hole_e": [-1.16, -0.71], "species'_gain_of_bader_electrons_with_the_hole": 0.84, "correction_for_the_hole's_images_already_included_eV": -0.04}}, {"line": "N 1s", "atom": "N3", "which_is": "surface N bonded to 3 Ti, and to C of the species", "atoms_like_it_with_itself": 1, "bond_lengths_ang": {"Ti": [2.18, 2.22, 2.22], "species C": [1.21]}, "height_over_the_clean_face's_outermost_heavy_atom_ang": 0.2, "binding_energy_eV": {"r²SCAN": 399.33, "RPBE": 399.12, "PBEsol": 399.29}, "shifts": [{"from": "the substrate's own line", "eV": {"r²SCAN": 2.11, "RPBE": 1.9, "PBEsol": 1.86}, "initial-state_part_in_r²SCAN_eV": 0.74, "final-state_part_in_r²SCAN_eV": 1.37}], "in_r²SCAN": {"bader_charge_without_and_with_the_hole_e": [-1.55, -1.31], "correction_for_the_hole's_images_already_included_eV": -0.01}}, {"line": "N 1s", "atom": "N4", "which_is": "surface N bonded to 2 H and 3 Ti", "atoms_like_it_with_itself": 1, "bond_lengths_ang": {"H": [1.02, 1.02], "Ti": [2.12, 2.25, 2.28]}, "hydrogen_bonds": ["donated to N, 2.30 Å from the H", "donated to N, 2.34 Å from the H"], "height_over_the_clean_face's_outermost_heavy_atom_ang": 0.2, "binding_energy_eV": {"r²SCAN": 398.44, "RPBE": 398.31, "PBEsol": 398.4}, "shifts": [{"from": "the substrate's own line", "eV": {"r²SCAN": 1.22, "RPBE": 1.09, "PBEsol": 0.96}, "initial-state_part_in_r²SCAN_eV": 0.0, "final-state_part_in_r²SCAN_eV": 1.22}], "in_r²SCAN": {"bader_charge_without_and_with_the_hole_e": [-1.46, -1.36], "correction_for_the_hole's_images_already_included_eV": -0.01}}], "agreement_of_the_functionals": {"shifts_whose_sign_they_agree_on": 4, "shifts_whose_sign_they_disagree_on": 0, "their_mean_span": "0.23 eV, or 6% of the shifts' mean size"}, "clean_face's_top_atoms'_binding_energies_in_r²SCAN_eV": ["N bonded to H and 3 Ti, 0.0 Å deep: 396.56", "N bonded to 6 Ti, 2.3 Å deep: 397.12"], "structure": {"about": "In Å, with z along the outward normal. The atoms with lines are numbered, and the rest of the species and the slab's nearest atoms follow.", "cell_ang": [[10.347, 0.0, 0.0], [-5.174, 8.961, 0.0], [0.0, 0.0, 22.0]], "atoms": ["C1 0.00 0.00 0.00", "O2 0.25 -0.10 1.14", "N3 -0.25 0.10 -1.18", "N4 -2.80 1.51 -1.12", "H -3.50 1.10 -0.50", "H -2.16 2.00 -0.49", "Ti -2.01 0.07 -2.47", "Ti 0.66 -1.46 -2.45", "Ti 0.65 1.68 -2.45", "Ti -4.61 1.63 -2.44", "Ti -1.95 3.16 -2.45", "H 2.34 -1.43 -0.30", "H 2.34 1.62 -0.30", "N -2.83 -1.39 -1.32", "H -0.22 -2.90 -0.31", "N -5.41 0.12 -1.31", "N -1.11 1.60 -3.61", "N -0.26 3.08 -1.31", "N -0.24 -2.88 -1.32", "N 1.48 0.11 -3.62", "N -1.10 -1.39 -3.63", "N 2.34 -1.38 -1.32", "N 2.33 1.60 -1.32", "N -3.69 0.11 -3.62", "H -2.82 -1.39 -0.31", "N -5.42 3.10 -1.31", "N -2.83 4.59 -1.32", "N -3.70 3.09 -3.63"]}, "run_times": ["the ground state of a slab in VASP, in PBEsol and then RPBE and then r²SCAN (122 atoms): 2,545 s on 16 vCPUs (AMD EPYC).", "a core hole of a slab in VASP, in PBEsol and then RPBE and then r²SCAN, 4 runs (122 atoms): 2,532 to 3,185 s each on 16 vCPUs (AMD EPYC, Intel Xeon)."]}